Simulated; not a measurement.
{"formula": "NiSO4·H2O", "space_group": "C2/c", "property": "relaxed structure and ground state", "method": {"name": "PBE+U (U = 6.2 eV on Ni)", "program": "dft", "in_general": "The crystal is relaxed with density functional theory in a plane-wave PAW code, using PBE+U, with spin. That is PBE, a GGA functional, with Dudarev's U of 2.4 eV on V, 2.8 eV on Cr, 3.9 eV on Mn, 3.5 eV on Fe, 3.32 eV on Co, 6.2 eV on Ni, 4.38 eV on Mo and 6.2 eV on W. DFT starts from a learned potential's guess (PET-MAD or PET-OMat) where that lies near the starting structure, and from the starting structure too where the guess goes far. A few collinear magnetic orders are tried wherever a moment survives, and the relaxation keeps the starting symmetry unless such an order, or an order of the orbitals, lowers it. All this is at 0 K, for perfectly ordered crystals, without zero-point energy, spin–orbit coupling or long-range dispersion forces. Each U acts on the metal's d orbitals, made orthogonal to its neighbours' orbitals. The values are those that Wang et al. use (2021, Sci. Rep. 11, 15496), but we refitted V's, Cr's and Fe's to measured enthalpies, since theirs act on other orbitals and are too strong on these. With a U the d electrons can settle in several states. So where a magnetic ion's electrons have a choice of orbitals, or a magnet has little or no gap, the DFT code searches for the lowest state within the cell. Where its orbitals have less symmetry than the crystal, the atoms are free to follow.", "caveats": ["The reference energies of O₂, F₂, Cl₂ and each metal with a U, and most values of U, were fitted to measured formation enthalpies, which may have included this crystal's."]}, "values": {"volume_Å3_per_atom": 10.11, "density_g_per_cm3": 3.15, "formation_energy_eV_per_atom": -1.5, "band_gap_eV": 4.03, "least_direct_gap_eV": 4.03, "magnetic_order": "antiferromagnetic", "net_spin_moment_μB_per_formula_unit": 0.0, "largest_atomic_spin_moment_μB": 1.75}, "structure": {"cell": {"a": 6.789, "b": 7.889, "c": 7.563, "beta": 115.98}, "sites": [["Ni", "4c", 0.25, 0.25, 0], ["H", "8f", 0.0904, 0.048, 0.7065], ["S", "4e", 0, 0.4152, 0.25], ["O", "4e", 0, 0.8776, 0.25], ["O", "8f", 0.0165, 0.3081, 0.0961], ["O", "8f", 0.2013, 0.474, 0.8393]], "relaxed_in": "PBE+U (U = 6.2 eV on Ni)", "starting_structure": "a measured one from the Crystallography Open Database", "before_relaxation": {"space_group": "C2/c", "cell": {"a": 6.804, "b": 7.618, "c": 7.399, "beta": 117.01}, "sites": [["Ni", "4c", 0.25, 0.25, 0], ["H", "8f", 0.065, 0.055, 0.706], ["S", "4e", 0, 0.4076, 0.25], ["O", "4e", 0, 0.8806, 0.25], ["O", "8f", 0.0178, 0.2977, 0.0953], ["O", "8f", 0.1995, 0.4789, 0.8445]]}}, "measured": ["Measured at 113 K: a = 6.804 Å, b = 7.618 Å, c = 7.399 Å and β = 117.01° (Talla et al., American Mineralogist 105, 1472, 2020; COD 9017870). The relaxed volume is 6.6% larger. In the measured cell, the relaxed fractional coordinates put every atom but H within 0.08 Å of its measured place, and every H within 0.18 Å. A measured place of H is often rough, above all where it was found with X-rays, which hardly see H and put it too near the atom that it is bonded to."], "notes_on_the_results": {"notes": ["Relaxed NiSO₄·H₂O: space group C2/c, 18 atoms in the primitive cell, 10.11 Å³ per atom, 3.15 g/cm³", "Neighbours: Ni has 6 O (2 at 2.06, 2 at 2.09 and 2 at 2.16 Å) [NiO₆ octahedron, angles 86 to 94°]. H has 1 O at 1.00 Å, and faces 1 O at 1.70 Å (O–H···O 162°). S has 4 O (2 at 1.48 and 2 at 1.51 Å). O1 has 2 H at 1.00 Å (108° apart) and 2 Ni at 2.16 Å (Ni–O–Ni 124°). O2 has 1 S at 1.48 Å and 1 Ni at 2.06 Å (S–O–Ni 137°). O3 has 1 S at 1.51 Å and 1 Ni at 2.09 Å (S–O–Ni 129°). The shortest Ni–Ni distance is 3.82 Å.", "DFT ends in this structure both from the starting structure and from a learned potential's guess.", "Formation energy: −1.500 eV per atom, from Ni's fitted energy, H₂ molecules, orthorhombic S₈ (space group Fddd) and O₂'s fitted energy.", "Magnetism: antiferromagnetic, with no net moment. Spins are opposed in all of the Ni–Ni pairs at 3.82 Å and in all at 5.20 Å. The spins form alternating (100) layers, 3.1 Å apart. The moments within atomic spheres, whose radii are about 0.4 of each atom's shortest bond and so grow with it, are Ni ±1.75 μB.", "This is the lowest state found from ten collinear starts. On the structure relaxed from parallel spins, rougher runs with fewer k-points give the states these energies in meV per Ni, by the share of Ni–Ni pairs that are opposed: this order (all at 3.82 Å and all at 5.20 Å), −3.1; all at 3.82 Å and half at 5.20 Å, −2.7; all at 3.82 Å and none at 5.20 Å, −2.1; half at 3.82 Å and all at 5.20 Å, −1.8; parallel, 0. With the full k-points, and relaxed only where that promised a gain, this state lies 3.0 meV per Ni below parallel spins. Relaxing this order promised next to no gain, so its structure is the one to which the parallel start relaxed. The list leaves out further states, from −1.4 up.", "Occupations of the d shells' natural orbitals, out of 1 for each spin, with U = 6.2 eV on Ni: Ni, majority 1.00 × 5 and minority 1.00 × 3, 0.11, 0.10.", "Band gap (PBE+U): 4.03 eV, direct. That is in the zone of the magnetic cell, which is twice as large as the crystal's primitive cell and folds its bands."]}, "run_times": {"this_calculation": ["PBE+U single point, 12 runs: from 7 s (18 atoms, 36 k-points, light settings) to 17 s (36 atoms, 21 k-points, spin-polarised, light settings) on 4 vCPUs (Intel Xeon), summing to 2.3 min.", "PBE+U single point, 6 runs (spin-polarised): from 9 s (36 atoms, 24 k-points, light settings) to 20 s (36 atoms, 120 k-points) on 16 vCPUs (Intel Xeon), summing to 83 s.", "PBE+U relaxation, 2 runs (18 atoms, spin-polarised): 14 s (63 k-points, 8 steps) and 14 s (36 k-points, 9 steps) on 16 vCPUs (Intel Xeon).", "PBE+U single point with band energies, 2 runs (36 atoms, 120 k-points, spin-polarised): 45 s (bands at 75 k-points) and 78 s (bands at 30 k-points) on 16 vCPUs (Intel Xeon).", "Together these used 72 vCPU-minutes."]}}